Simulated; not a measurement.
{"formula": "Rb3Ba2PaO6", "space_group": "C2/m", "property": "spin–orbit splittings at the band edges", "method": {"name": "r²SCAN with spin–orbit coupling", "program": "dft", "known_error": "In our tests on 11 semiconductors with no atom heavier than tellurium, r²SCAN's split-off energies were typically 5% under the measured ones (in Carrier and Wei, arXiv:cond-mat/0403409), while its gaps are usually too narrow, and its spin splittings have had only one test against measurement (Sakano et al., arXiv:1205.3005)."}, "notes": ["The bands, and so the gap, were made self-consistent with spin–orbit coupling, with no atom moved.", "The crystal has an inversion, which with time reversal keeps every level twofold, so no band's spins are split.", "Coordinates of k are in the reciprocal axes of the conventional cell.", "The remaining notes are on the crystal's structure and ground state.", "Few compounds of Pa have been made, so a missing competing phase is likelier than usual.", "Where empty 5f levels set the gap, that in r²SCAN can be far narrower than a hybrid functional's, and we haven't tested it against measurement.", "With spin–orbit coupling a gap in r²SCAN is usually too narrow, so it needn't be nearer the real one than the gap without."], "structure": {"cell": {"a": 6.651, "b": 11.513, "c": 6.859, "beta": 108.94}, "sites": [["Rb", "2a", 0, 0, 0], ["Rb", "4g", 0, 0.3352, 0], ["Ba", "4h", 0, 0.1668, 0.5], ["Pa", "2d", 0, 0.5, 0.5], ["O", "4i", 0.2839, 0, 0.6871], ["O", "8j", 0.2018, 0.3608, 0.6875]], "relaxed_in": "r²SCAN", "starting_structure": "a calculated one from the Alexandria database"}, "values": {"r²SCAN_gap_without_the_coupling_eV": 3.63, "r²SCAN_gap_with_the_coupling_eV": 3.45, "valence_top_at": "zone-boundary point k = (0, 1, 0)", "conduction_bottom_at": "Γ", "valence_spin_splitting_meV": 0, "valence_spin_splitting_coefficient_α_eV_Å": 0, "conduction_spin_splitting_meV": 0, "conduction_spin_splitting_coefficient_α_eV_Å": 0}, "ground_state": {"method": "r²SCAN", "program": "dft", "energy_above_hull_meV_per_atom": 0, "magnetic_order": "none"}, "notes_on_the_results": {"notes": ["Without the coupling, the valence edge at the zone-boundary point k = (0.5, 0.5, −0.5) has three levels within 348 meV. With it, the second pair of levels there lies 284 meV lower than the first, and the third 530 meV lower. The closest fit to one threefold level has a split-off energy of 308 meV. That doesn't count as a value, since levels so far apart may be unrelated, and fit by chance.", "Without the coupling, the conduction edge isn't a threefold level that lies clear of the other bands, so it gets no split-off energy."]}, "run_times": {"this_property": ["r²SCAN+SOC single point with band energies (12 atoms, 36 k-points, with a search for the band edges over many further k-points): 9 s on 16 vCPUs (AMD EPYC)."]}}